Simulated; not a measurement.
{"formula": "Na4LaSc3Se8", "space_group": "R-3m", "property": "effective masses", "method": {"name": "r²SCAN without spin–orbit coupling or phonons, as the bare bands' conductivity masses, averaged over each edge's carriers at 300 K", "program": "The DFT code and BoltzTraP2 26.3.1", "known_error": "In our tests against HSE06 with spin–orbit coupling, r²SCAN's mean masses were 8% off for the electrons of 12 semiconductors and 13% off for the holes of nine, which were mostly too light."}, "notes": ["A carrier's mass is the harmonic mean over directions.", "The distance to the next band is the least at one k-point, among the states within 0.1 eV of the edge.", "Spin–orbit coupling splits a degenerate valence top, and can make the holes' density-of-states mass lighter.", "The calculated cell is nearly 4 copies of a smaller one. That folds the bands, so the next band can be the same one, brought from another wavevector.", "The remaining notes are on the crystal's structure and ground state.", "The gap in r²SCAN is typically 20 to 30% too narrow, by our tests."], "values": {"electron_mass_mₑ": 0.87, "electron_masses_by_direction_mₑ": {"in the ab plane": 0.73, "along c": 1.4}, "electron_density_of_states_mass_mₑ": 1.5, "effective_density_of_conduction_states_at_300_K_per_cm3": 4.6e+19, "distance_to_the_next_conduction_band_eV": 0.0, "hole_mass_mₑ": 0.77, "hole_masses_by_direction_mₑ": {"in the ab plane": 0.54, "along c": 5.1}, "hole_density_of_states_mass_mₑ": 1.7, "effective_density_of_valence_states_at_300_K_per_cm3": 5.4e+19, "distance_to_the_next_valence_band_eV": 0.0}, "structure": {"cell": {"a": 8.096, "c": 20.691}, "sites": [["Na", "3a", 0, 0, 0], ["Na", "9e", 0.5, 0, 0], ["La", "3b", 0, 0, 0.5], ["Sc", "9d", 0.5, 0, 0.5], ["Se", "6c", 0, 0, 0.2391], ["Se", "18h", 0.1561, 0.8439, 0.0912]], "relaxed_in": "r²SCAN", "starting_structure": "a calculated one from the Alexandria database"}, "ground_state": {"method": "r²SCAN", "program": "dft", "energy_above_hull_meV_per_atom": 31, "magnetic_order": "none"}, "notes_on_the_results": {"notes": ["Two bands meet at the conduction bottom, to within 5 meV.", "Two bands meet at the valence top, to within 5 meV."]}, "run_times": {"this_property": ["r²SCAN single point with band energies (16 atoms, 3×3×3 k-mesh, bands at 19 k-points): 18 s on 4 vCPUs (Intel Xeon).", "r²SCAN single point with band energies, 5 runs (16 atoms, 3×3×3 k-mesh): from 16 s (bands at 239 k-points) to 34 s (bands at 320 k-points) on 16 vCPUs, summing to 2.0 min.", "BoltzTraP2, band interpolation and Boltzmann transport (16 atoms, 6 bands, 559 irreducible k-points): 7 s on 4 vCPUs (AMD EPYC).", "Together these used 34 vCPU-minutes."]}}